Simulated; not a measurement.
{"formula": "Sc4Rh2CuAg", "space_group": "R-3m", "property": "Bader charges", "method": {"name": "r²SCAN, with Bader's analysis of the density", "program": "our DFT code", "known_error": "In our tests on over 100 crystals, our DFT code's and VASP's mean charges of an element differed by 0.01 e in the median, and by about 0.3 e at most, in perchlorates, where our DFT code's match a calculation with all the electrons."}, "notes": ["A Bader charge is not an oxidation state: in a salt it's usually smaller, and in an alloy it also counts how the atoms share the space.", "Our own script averages the atoms' charges, and gives any maximum of the density on a bond between two like atoms of a non-metal or metalloid to those atoms.", "Electrons between the atoms, as in an electride, count as an atom's unless the density has a maximum there."], "values": {"mean_charges_e": {"Sc": 1.55, "Rh": -1.95, "Cu": -1.11, "Ag": -1.18}, "mean_basin_volumes_Å3": {"Sc": 10.9, "Rh": 26.6, "Cu": 19.7, "Ag": 23.1}}, "structure": {"cell": {"a": 4.617, "c": 22.693}, "sites": [["Sc", "6c", 0, 0, 0.1218], ["Sc", "6c", 0, 0, 0.3723], ["Rh", "6c", 0, 0, 0.2502], ["Cu", "3a", 0, 0, 0], ["Ag", "3b", 0, 0, 0.5]], "relaxed_in": "r²SCAN", "starting_structure": "a calculated one from the Alexandria database"}, "ground_state": {"method": "r²SCAN", "program": "our DFT code", "energy_above_hull_meV_per_atom": 32, "magnetic_order": "none"}, "run_times": {"this_property": ["Our DFT code, r²SCAN single point with Bader charges (8 atoms, 784 k-points): 25 s on 4 vCPUs (AMD EPYC)."]}}